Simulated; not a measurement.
{"formula": "CsAgCu2Se2", "space_group": "C2/m", "property": "effective masses", "method": {"name": "r²SCAN+rVV10 without spin–orbit coupling or phonons, as the bare bands' conductivity masses, averaged over each edge's carriers at 300 K", "program": "The DFT code and BoltzTraP2 26.3.1", "known_error": "In our tests against HSE06 with spin–orbit coupling, r²SCAN's mean masses were 8% off for the electrons of 12 semiconductors and 13% off for the holes of nine, which were mostly too light."}, "notes": ["A carrier's mass is the harmonic mean over directions.", "The distance to the next band is the least at one k-point, among the states within 0.1 eV of the edge.", "Coordinates of k are in the reciprocal axes of the conventional cell.", "The remaining notes are on the crystal's structure and ground state.", "r²SCAN+rVV10 puts Cu's and Ag's filled d levels too high, so such a compound's gap is typically 0.6 to 1.1 eV too narrow, and can close."], "structure": {"cell": {"a": 9.828, "b": 5.279, "c": 6.864, "beta": 91.53}, "sites": [["Cs", "2a", 0, 0, 0], ["Ag", "2d", 0, 0.5, 0.5], ["Cu", "4f", 0.25, 0.25, 0.5], ["Se", "4i", 0.318, 0, 0.7543]], "relaxed_in": "r²SCAN+rVV10", "starting_structure": "a calculated one from the Open Quantum Materials Database"}, "values": {"electron_mass_mₑ": 0.6, "electron_masses_by_direction_mₑ": {"along b": 0.37, "at 4° from a": 0.5, "at 4° from the normal to the ab plane": 3.3}, "electron_density_of_states_mass_mₑ": 1.1, "effective_density_of_conduction_states_at_300_K_per_cm3": 3e+19, "conduction_bottom_at": "Γ", "distance_to_the_next_conduction_band_eV": 0.31, "hole_mass_mₑ": 0.69, "hole_masses_by_direction_mₑ": {"along b": 0.32, "along [101]": 1.4, "at 20° from [10−1]": 1.8}, "hole_density_of_states_mass_mₑ": 0.85, "effective_density_of_valence_states_at_300_K_per_cm3": 2e+19, "valence_top_at": "zone-boundary point k = (0, 0, 0.5)", "distance_to_the_next_valence_band_eV": 0.11}, "ground_state": {"method": "r²SCAN+rVV10", "program": "dft", "energy_above_hull_meV_per_atom": 74, "magnetic_order": "none"}, "run_times": {"this_property": ["r²SCAN+rVV10 single point with band energies, 2 runs (6 atoms, 60 k-points): 4 s (bands at 1 k-point) and 29 s (bands at 93 k-points) on 4 vCPUs.", "r²SCAN+rVV10 single point with band energies, 4 runs (6 atoms, 60 k-points): from 4 s to 10 s (both of those: bands at 320 k-points) on 16 vCPUs, summing to 30 s.", "BoltzTraP2, band interpolation and Boltzmann transport (6 atoms, 4 bands, 601 irreducible k-points): 7 s on 4 vCPUs (Intel Xeon).", "Together these used 11 vCPU-minutes."]}}